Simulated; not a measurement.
{"material": "amorphous Si₅₁Ca₃₉B₁₀ oxynitride with 18% N", "nominal_atomic_percent": {"B": 4.11, "Ca": 16.04, "N": 10.6, "O": 48.27, "Si": 20.98}, "how_its_cells_were_made": "The learned potential PET-MAD-S 1.6 cooled 6 melts of about 97 atoms (starting temperature 4100 to 4500 K) at 110 to 120 K/ps, with its pressure corrected to DFT's, to 45% of their starting temperature, and then to 300 K in a few ps. VASP, in r²SCAN+rVV10 without spin, then relaxed each glass's atoms and volume at 0 K. Springs kept the hot anions from pairing. So fast a quench leaves more disorder than a real glass has, and the composition may really crystallise or unmix.", "caution": "Some of these results are doubtful; see the notes after them.", "cell": "Number 6 of 6. One cell's values scatter about the glass's.", "atoms_in_the_cell": {"B": 4, "Ca": 16, "N": 12, "O": 48, "Si": 22}, "structure": {"method": "A learned potential's quench, last relaxed in r²SCAN+rVV10 by our DFT code.", "cubic_cell_side_angstrom": 11.36, "positions_angstrom": {"B": [[3.81, 5.2, 4.52], [10.13, 2.21, 4.64], [4.93, 6.81, 2.95], [9.31, 4.27, 3.39]], "Ca": [[3.55, 10.16, 3.63], [3.19, 3.79, 1.13], [6.18, 9.68, 6.72], [10.57, 1.08, 10.64], [4.44, 7.21, 0.5], [9.52, 11.3, 7.34], [10.18, 7.57, 2.86], [1.1, 0.97, 2.01], [0.66, 9.37, 6.11], [7.68, 9.98, 1.68], [2.87, 0.24, 10.62], [10.06, 7.03, 6.98], [0.76, 3.26, 7.06], [6.75, 3.18, 7.85], [7.45, 5.1, 1.28], [7.07, 6.3, 4.3]], "N": [[7.75, 2.73, 1.38], [8.31, 6.01, 8.19], [8.15, 10.37, 5.47], [4.45, 1.53, 3.73], [6.62, 10.33, 8.82], [2.47, 1.79, 5.74], [9.19, 10.89, 9.77], [9.53, 2.93, 3.55], [3.89, 7.76, 2.93], [8.93, 5.49, 3.16], [8.14, 8.21, 10.02], [6.5, 3.17, 10.23]], "O": [[9.36, 5.76, 10.75], [0.24, 5.3, 7.36], [0.08, 2.31, 5.0], [11.23, 6.41, 0.99], [4.98, 1.87, 6.54], [0.75, 10.88, 0.03], [9.75, 9.08, 7.89], [5.78, 10.97, 2.37], [6.37, 5.57, 6.36], [0.08, 4.11, 11.12], [8.09, 8.45, 3.5], [4.9, 4.89, 9.02], [3.2, 0.95, 8.44], [4.9, 5.62, 3.77], [1.2, 7.17, 3.01], [2.69, 6.01, 8.27], [6.07, 6.83, 2.21], [6.85, 5.92, 10.51], [10.81, 8.78, 10.33], [6.17, 7.78, 8.12], [3.78, 3.91, 4.89], [7.11, 0.66, 10.99], [5.16, 1.92, 0.96], [10.27, 1.44, 1.42], [3.32, 0.19, 1.63], [2.76, 6.03, 4.78], [4.99, 4.9, 0.41], [7.75, 7.74, 6.03], [0.43, 2.49, 9.12], [9.38, 1.31, 5.34], [1.25, 11.33, 4.09], [10.15, 8.37, 5.09], [7.88, 1.35, 8.36], [1.43, 8.47, 0.71], [2.21, 2.82, 3.0], [2.54, 4.08, 10.04], [0.35, 0.23, 6.63], [0.84, 7.8, 7.58], [4.9, 10.83, 5.39], [0.5, 6.29, 9.75], [2.32, 8.7, 4.87], [8.46, 0.5, 3.03], [1.76, 2.13, 0.06], [6.87, 1.36, 4.99], [5.43, 8.64, 10.64], [2.52, 5.99, 0.95], [3.14, 3.47, 7.6], [10.33, 9.36, 1.49]], "Si": [[1.04, 0.91, 5.36], [1.19, 3.18, 10.34], [8.22, 6.5, 9.79], [8.95, 1.91, 2.18], [6.53, 8.8, 9.5], [7.62, 0.16, 9.47], [5.29, 1.0, 5.13], [3.34, 4.62, 8.72], [3.15, 2.54, 4.25], [8.59, 8.84, 4.99], [2.56, 7.43, 3.95], [1.1, 6.39, 8.21], [5.77, 4.64, 10.4], [1.38, 6.98, 1.37], [9.48, 9.25, 9.49], [0.09, 9.42, 0.33], [3.45, 1.87, 7.19], [4.75, 0.81, 2.12], [7.07, 6.67, 7.27], [8.14, 0.44, 4.63], [6.68, 2.15, 0.2], [10.97, 5.66, 10.92]]}}, "density": {"method": "The volume that VASP's r²SCAN+rVV10 gave after the learned potential's quench.", "known_error": "It was 4% from the measured density (root mean square) in 45 oxide glasses and dense films.", "g_per_cm3": 2.54}, "thermal_conductivity": {"method": "Calculated by the harmonic theory of Allen and Feldman, in r²SCAN+rVV10 without spin, by our plane-wave PAW DFT code. That relaxed the cell's atoms again at its volume, to 0.003 eV/Å, and found its force constants by perturbation theory, at 500 eV and Γ. They were interpolated to 4×4×4 wavevectors, with the long-ranged forces of the Born charges. A mode's diffusivity sums its couplings to the others by the heat flux, and we gave that sum's delta function a Gaussian's standard deviation of 1.3 meV, which is four spacings of the lower half of the modes. The modes have Bose–Einstein statistics, and the structure is frozen at every temperature. Anharmonicity, the long free paths of sound waves, any electrons' heat and a film's interfaces are left out.", "known_error": "It usually reads low, and it failed its check on films. For about 55 bulk oxide glasses at room temperature, it gave a median 0.8 of the measured value, and 0.65 to 1.1 for eight in ten. About a quarter of those were measured as diffusivities, which we multiplied by our own heat capacities. For 19 oxide and nitride films the median was 0.8 too, but that range was 0.5 to 1.6, and it predicted the changes between one laboratory's films no better than assuming none. In–Zn and In–Ga–Zn oxides read 0.45 to 0.75, and no oxide of Hf or Zr could be checked. Other temperatures are nearly unchecked, and the cold values can be much lower still, as Si₃N₄'s was at 100 K.", "at_300_k_w_per_m_k": 0.748, "along_x_y_and_z_at_300_k_w_per_m_k": [0.741, 0.745, 0.758], "by_temperature_w_per_m_k": {"100 K": 0.408, "150 K": 0.55, "200 K": 0.641, "250 K": 0.703, "300 K": 0.748, "400 K": 0.807, "500 K": 0.842, "600 K": 0.865}}, "dielectric_response": {"method": "Perturbation theory in r²SCAN+rVV10 by our DFT code, on a shifted 2×2×2 mesh, with the ions' part from the harmonic modes at Γ. One soft mode can dominate that part in a cell.", "known_error": "These weren't themselves checked against measurements. In 356 oxide cells both constants were a median 2% above those of a method in VASP, whose static constant erred by about 25% against measured oxides. That one was 1.6 to 1.8 times too high for five of nine films with much La or Zr, and only 0.4 to 0.6 of the four highest measured constants, those of Nb₂O₅, SrTa₂O₆, LaLuO₃ and a bismuth borate.", "electronic_dielectric_constant": 2.7, "static_dielectric_constant": 7.58, "mean_born_charges_e": {"B": 1.9, "Ca": 2.32, "N": -2.08, "O": -1.79, "Si": 3.01}}, "notes_on_the_results": {"caution": ["In this cell, as last relaxed in r²SCAN+rVV10 by our DFT code, boron has only two neighbours within 2 Å at 1 of 4 sites. The learned potential's fast quench often leaves such atoms, which a real glass needn't have. In r²SCAN+rVV10, cells with them typically have a harmonic mode at 1,800 to 2,100 cm⁻¹, which cells without them lack."]}, "run_times": ["r²SCAN+rVV10 relaxation, perturbation theory with a field and Allen–Feldman sums in our DFT code (102 atoms): 467 s on 16 vCPUs (AMD EPYC)."]}